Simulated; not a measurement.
{"formula": "Al2O3", "space_group": "R-3c", "property": "the elastic constants, and the bulk, shear and Young's moduli", "method": {"name": "small strains, starting from the crystal as relaxed in PBE+D3", "program": "our DFT code", "run_in": "PBE+D3", "as_run": ["Our DFT code strained the relaxed crystal, in PBE+D3."], "in_general": "The cell is strained slightly along each independent direction, its atoms are relaxed, and the elastic constants are read from the stresses, in the ground state's own method and magnetic order. The moduli are Hill's means for a dense polycrystal at 0 K. They say how a perfect crystal gives at first, and nothing of when it yields or breaks. Our DFT code, VASP or ABINIT gives the forces and stresses, and our own scripts fit the constants to them. Outside our DFT code they also relax the atoms, and they correct VASP's stress for its cutoff."}, "notes": ["Our DFT code strained the relaxed crystal, in PBE+D3."], "structure": {"cell": {"a": 4.78, "c": 13.038}, "sites": [["Al", "12c", 0, 0, 0.1479], ["O", "18e", 0.3064, 0, 0.25]], "relaxed_in": "PBE+D3", "starting_structure": "a measured one from the Crystallography Open Database"}, "values": {"bulk_modulus_in_GPa": 239, "shear_modulus_in_GPa": 153, "Young's_modulus_in_GPa": 378}, "notes_on_the_results": {"notes": ["Elastic constants in GPa (atoms relaxed under strains of about 1%, x along a and y in the plane of a and b): C₁₁ = 464, C₁₂ = 153, C₁₃ = 113, C₃₃ = 465, C₄₄ = 140, C₁₄ = 19.4.", "A polycrystal, by Hill's mean: bulk modulus 239 GPa, shear modulus 153 GPa, Young's modulus 378 GPa, Poisson's ratio 0.24."]}, "run_times": {"this_calculation": ["Our DFT code, PBE+D3 relaxation in a fixed cell for the elastic constants, 4 runs (10 atoms, 6×6×6 k-mesh): from 8 s to 33 s (both of those: 5 steps) on 4 vCPUs, summing to 1.7 min."]}}